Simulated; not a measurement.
{"formula": "LaCeO2Se", "space_group": "P3m1", "property": "relaxed structure and formation energy", "method": {"name": "r²SCAN", "program": "dft", "known_error": "On oxides and halides in our tests, it missed measured formation enthalpies by 0.07 eV per atom and volumes by 1% on average. Its competing phases and elements may have used any of our builds. Put on one zero, their energies agreed within 0.13 meV per atom in nine of ten, but about one magnetic run in fifty ended in another state."}, "notes": ["A learned potential took the relaxation's first steps, and DFT finished it. No distortion of lower symmetry was looked for, except any that an order of spins or orbitals brings, so the crystal may be unstable against one.", "The hull is built from a list of measured and predicted phases of these elements, in the same method. Most of those were relaxed by a learned potential and then loosely by DFT, which in a few left the potential's cell as it was.", "A label such as O1 counts that element's sites, in the structure's order.", "The formation energy is relative to double hcp La, fcc Ce, O₂ molecules and trigonal Se.", "Our list of phases has no other structure of this formula, so none was compared.", "r²SCAN leaves the 4f electron of trivalent Ce at the Fermi level, which can make an insulator a metal. A partly filled 4f shell has several states in r²SCAN, and a calculation can end in one that is up to 0.1 eV per atom above the lowest.", "Beside the open 4f shell of trivalent Ce, Eu or Yb, the gap in r²SCAN usually opens at the 4f levels, and was 4 to 8 times too narrow in our tests on five oxides.", "r²SCAN can choose the wrong magnetic order, or give one to a crystal that really has none.", "The moment on Ce is the spin alone, without the orbital moment, which opposes the spin and is usually larger."], "caution": "Some of these results are doubtful; see the notes after them.", "values": {"formation_energy_eV_per_atom": -3.355, "energy_above_hull_meV_per_atom": 1, "cohesive_energy_eV_per_atom": 6.58, "band_gap_eV": 0.53, "gap_is_direct": false, "least_direct_gap_eV": 0.55, "density_g_per_cm3": 6.35, "volume_Å3_per_atom": 20.38, "magnetic_order": "ferromagnetic", "kind_of_order_is_decided_in_this_method": false, "net_moment_μB_per_formula_unit": 1.0, "dimensions_of_bonding": 3, "is_polar": true, "nearest_neighbours_Å": {"Ce–O": 2.38, "La–O": 2.4, "Ce–Se": 3.11}, "neighbours": {"La": "4 O (1 at 2.40 and 3 at 2.43 Å) and 3 Se at 3.14 Å", "Ce": "4 O (1 at 2.38 and 3 at 2.42 Å) and 3 Se at 3.11 Å", "O1": "1 La at 2.40 Å and 3 Ce at 2.42 Å", "O2": "1 Ce at 2.38 Å and 3 La at 2.43 Å", "Se": "3 Ce at 3.11 Å and 3 La at 3.14 Å"}, "shortest_distances_of_other_pairs_Å": {"La–Ce": 3.82}, "lowest_mixture_of_other_formulas": [{"formula": "Ce2O2Se", "space_group": "P-3m1", "share_of_atoms": 0.5, "formation_energy_eV_per_atom": -3.317, "structure_is_from": "the Materials Project"}, {"formula": "La2O2Se", "space_group": "P-3m1", "share_of_atoms": 0.5, "formation_energy_eV_per_atom": -3.395, "structure_is_from": "the Materials Project"}], "energy_above_that_mixture_meV_per_atom": 1}, "structure": {"cell": {"a": 4.061, "c": 7.136}, "sites": [["La", "1a", 0, 0, 0], ["Ce", "1b", "1/3", "2/3", 0.4219], ["O", "1a", 0, 0, 0.3368], ["O", "1b", "1/3", "2/3", 0.0888], ["Se", "1c", "2/3", "1/3", 0.7072]], "relaxed_in": "r²SCAN", "before_relaxation": {"source": "a calculated one from the Open Quantum Materials Database", "space_group": "P3m1", "cell": {"a": 4.066, "c": 7.108}, "sites": [["La", "1a", 0, 0, 0], ["Ce", "1b", "1/3", "2/3", 0.4261], ["O", "1a", 0, 0, 0.3368], ["O", "1b", "1/3", "2/3", 0.0852], ["Se", "1c", "2/3", "1/3", 0.7116]]}}, "notes_on_the_results": {"notes": ["Through its 4 O and 3 Se, La shares edges with 6 La and 6 Ce, and corners with 3 Ce. Through its 4 O and 3 Se, Ce shares edges with 6 La and 6 Ce, and corners with 3 La.", "The relaxed crystal is itself among the listed phases, one from OQMD.", "The magnetic order is undecided, since the lowest states are too close to rank with confidence.", "The gap depends on the order: in r²SCAN and on the same k-points, another state, with opposed spins and no net moment, has a gap that is 0.06 eV wider.", "The band gap is indirect, from H to K. Both edges of the gap belong to the majority spin. The least direct gap within one spin lies at K."]}, "run_times": {"relaxation_and_ground_state": ["The learned potential PET-MAD, first guess at the structure, which DFT may not use (5 atoms): 12 s on 4 vCPUs (AMD EPYC).", "r²SCAN single point, 9 runs (spin-polarised): from 38 s (5 atoms, 196 k-points, light settings) to 3.1 min (10 atoms, 96 k-points, light settings) on 4 vCPUs (Intel Xeon), summing to 15 min.", "r²SCAN single point, 3 runs (20 atoms, spin-polarised): from 89 s (48 k-points, light settings) to 9.0 min (144 k-points) on 16 vCPUs, summing to 15 min.", "r²SCAN relaxation (5 atoms, 196 k-points, spin-polarised, 9 steps): 3.4 min on 4 vCPUs (Intel Xeon).", "r²SCAN single point (5 atoms, 196 k-points, light settings): 10 s on 4 vCPUs (Intel Xeon).", "r²SCAN single point with band energies (5 atoms, 576 k-points, bands at 175 k-points, spin-polarised): 24 s on 16 vCPUs (AMD EPYC).", "r²SCAN single point with band energies, 2 runs (5 atoms, 576 k-points, spin-polarised): 1.9 min (bands at 11 k-points) and 2.2 min (bands at 25 k-points) on 4 vCPUs (Intel Xeon).", "Together these used 5.7 vCPU-hours."]}}